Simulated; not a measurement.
{"formula": "MnNiGe", "space_group": "P-62m", "property": "plasma frequency and Fermi velocity", "method": {"name": "r²SCAN", "program": "The DFT code and BoltzTraP2 26.3.1", "known_error": "In our tests on 28 metals, its plasma frequencies missed the measured ones by 13% in the median and were mostly too high, most of all in the magnets Fe and FeSn, at 1.7 and 2.6 times the measured."}, "notes": ["BoltzTraP2 interpolated the bands from 160 irreducible k-points. The sums over the Fermi surface are at 300 K, without spin–orbit coupling. The plasma frequency is Drude's, unscreened. All electrons are taken to have one mean free path λ, which isn't calculated. Correlations that make electrons heavier are left out.", "These are the figures of the magnetic order that is given, and can change much with that order.", "The remaining notes are on the crystal's structure and ground state.", "r²SCAN can give a metal moments that are too large, or that the real one lacks, and can choose the wrong order.", "r²SCAN's large moments on Mn made several metals' volumes over 5% too large in our tests."], "caution": "The crystal's structure or ground state is in some doubt; see the notes after the results.", "structure": {"cell": {"a": 6.125, "c": 3.67}, "sites": [["Mn", "3f", 0.4251, 0, 0], ["Ni", "3g", 0.7527, 0, 0.5], ["Ge", "1a", 0, 0, 0], ["Ge", "2d", "1/3", "2/3", 0.5]], "relaxed_in": "r²SCAN", "starting_structure": "a calculated one from the Alexandria database"}, "values": {"plasma_frequency_eV": 3.48, "rms_fermi_velocity_1e5_m_per_s": 3.54, "resistivity_times_mean_free_path_1e-16_ohm_m2": 16.3, "lowest_plasma_frequency_eV": 3.4, "highest_plasma_frequency_eV": 3.65, "resistivity_times_mean_free_path_along_best_axis_1e-16_ohm_m2": 14.5, "resistivity_times_mean_free_path_along_worst_axis_1e-16_ohm_m2": 17.5, "spin_polarisation_of_current_percent": 26}, "ground_state": {"method": "r²SCAN", "program": "dft", "energy_above_hull_meV_per_atom": 0, "magnetic_order": "ferromagnetic", "kind_of_order_is_decided_in_this_method": false}, "notes_on_the_results": {"notes": ["The plasma frequency is 3.40 eV in the ab plane and 3.65 along c, with a root mean square of 3.48.", "The resistivity times λ is 17.5 × 10⁻¹⁶ Ω m² in the ab plane and 14.5 along c, with a harmonic mean of 16.3.", "The mean plasma frequency is 2.77 eV for the majority spin and 2.12 eV for the minority spin, which add in squares. In these sums the two spins have 0.21 and 0.28 states per eV and atom, with root-mean-square velocities of 4.27 and 2.86 × 10⁵ m/s. With one relaxation time, the current's spin polarisation is 26%, in favour of the majority spin.", "The remaining notes are on the crystal's structure and ground state.", "The magnetic order is undecided, since the lowest states are too close to rank with confidence."]}, "run_times": {"this_property": ["r²SCAN single point with band energies, 3 runs (9 atoms, 1,024 k-points, spin-polarised): from 22 s (bands at 160 k-points) to 29 s (bands at 320 k-points) on 16 vCPUs (AMD EPYC), summing to 76 s.", "BoltzTraP2, band interpolation and Boltzmann transport, 2 runs (9 atoms): 9 s (10 bands, 70 irreducible k-points) and 9 s (11 bands, 160 irreducible k-points) on 4 vCPUs (Intel Xeon).", "Together these used 21 vCPU-minutes."]}}